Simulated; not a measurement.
{"formula": "Sc2CoSi2", "space_group": "C2/m", "property": "Raman spectrum", "method": {"name": "harmonic modes at Γ, from force constants by displacements in r²SCAN", "program": "The DFT code, with our own scripts for the modes and their symmetries", "known_error": "In our tests on 8 metals, half of 23 measured Raman lines were met within 2.1%, but three were 13 to 15% off."}, "notes": ["Only a few kinds of bond are examined in naming a mode's motion, so it may also stretch others.", "The lines' areas aren't calculated.", "Scattering by magnons is left out.", "The k-points can move a metal's low modes far: in our tests a denser mesh raised one by half in one metal, and made a large imaginary one real in another.", "The remaining notes are on the crystal's structure and ground state.", "r²SCAN puts the magnetic metals Cr, Fe and Co too low in energy beside many of their compounds, so one that has been made can seem unstable, most of all where that element is among its competing phases.", "r²SCAN can give a metal moments that are too large, or that the real one lacks, and can choose the wrong order."], "caution": "Some of these results are doubtful; see the notes after them.", "structure": {"cell": {"a": 9.822, "b": 3.961, "c": 9.418, "beta": 118.83}, "sites": [["Sc", "4i", 0.0009, 0, 0.3284], ["Sc", "4i", 0.1852, 0, 0.103], ["Co", "4i", 0.2728, 0, 0.6256], ["Si", "4i", 0.3543, 0, 0.432], ["Si", "4i", 0.4915, 0, 0.1256]], "relaxed_in": "r²SCAN", "starting_structure": "a calculated one from the Materials Project"}, "values": {"lines_allowed_by_symmetry": 15, "strongest_line_cm-1": null, "strongest_line_percent_of_area": null, "strongest_line_efficiency_1e-9_per_cm_per_sr": null, "total_efficiency_1e-9_per_cm_per_sr": null, "lines": [{"frequency_cm-1": 160, "symmetry": "Ag", "kinetic_energy_and_motion": "Sc 69%, Si 18%"}, {"frequency_cm-1": 165, "symmetry": "Bg", "kinetic_energy_and_motion": "Co 80%, Si 17%"}, {"frequency_cm-1": 174, "symmetry": "Ag", "kinetic_energy_and_motion": "Co 67%, Sc 26%"}, {"frequency_cm-1": 177, "symmetry": "Ag", "kinetic_energy_and_motion": "Sc 62%, Co 21%, Si 18%"}, {"frequency_cm-1": 201, "symmetry": "Bg", "kinetic_energy_and_motion": "Sc 76%, Si 21%"}, {"frequency_cm-1": 204, "symmetry": "Ag", "kinetic_energy_and_motion": "Co 58%, Sc 35%"}, {"frequency_cm-1": 218, "symmetry": "Bg", "kinetic_energy_and_motion": "Sc 97%"}, {"frequency_cm-1": 228, "symmetry": "Ag", "kinetic_energy_and_motion": "Sc 63%, Co 25%"}, {"frequency_cm-1": 257, "symmetry": "Ag", "kinetic_energy_and_motion": "Sc 99%"}, {"frequency_cm-1": 311, "symmetry": "Ag", "kinetic_energy_and_motion": "Si 75%, Sc 17%; stretches Co–Si"}, {"frequency_cm-1": 328, "symmetry": "Bg", "kinetic_energy_and_motion": "Si 75%, Sc 25%"}, {"frequency_cm-1": 347, "symmetry": "Ag", "kinetic_energy_and_motion": "Si 86%; stretches Co–Si"}, {"frequency_cm-1": 370, "symmetry": "Ag", "kinetic_energy_and_motion": "Si 92%"}, {"frequency_cm-1": 391, "symmetry": "Ag", "kinetic_energy_and_motion": "Si 86%"}, {"frequency_cm-1": 409, "symmetry": "Bg", "kinetic_energy_and_motion": "Si 83%, Co 17%; stretches Co–Si"}], "optical_modes_by_where_symmetry_allows_them": {"Raman": "10Ag + 5Bg", "infrared": "4Au + 8Bu"}}, "ground_state": {"method": "r²SCAN", "program": "dft", "energy_above_hull_meV_per_atom": 2, "magnetic_order": "ferrimagnetic", "kind_of_order_is_decided_in_this_method": false}, "notes_on_the_results": {"notes": ["In r²SCAN the crystal has no gap, so any laser would be in resonance.", "A separate calculation of its harmonic spectrum, by frozen waves, found no imaginary mode at its own wavevectors.", "The remaining notes are on the crystal's structure and ground state.", "The magnetic order is undecided, since the lowest states are too close to rank with confidence.", "In its magnetic order, a distortion shifts atoms by up to 0.01 Å, which is averaged out in the structure that is given."]}, "run_times": {"this_property": ["r²SCAN finite-difference Γ-point phonons with their ground state (20 atoms, 300 k-points, spin-polarised): 1.8 h on 16 vCPUs (AMD EPYC)."]}}